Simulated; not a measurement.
{"formula": "CaCN2", "space_group": "R-3m", "property": "point defect", "of": {"defect": "N vacancy"}, "method": {"name": "DD-RSH-CAM supercell at one k-point, with the atoms held where r²SCAN left them after a search in PBEsol, and corrected for its size", "program": "VASP 6.6.1, with our DFT code for the band gap and the permittivities, and pydefect 0.10.1 for the correction", "known_error": "Seven anion vacancies' levels were 0.2 eV from measured ones on average."}, "notes": ["Charges from +3 to −3 were calculated, in a supercell of 64 atoms whose images lie 9.8 Å apart. There, at one mean-value k-point, away from Γ, VASP relaxed 13 defect structures with PBEsol, and then, with r²SCAN, the best at each charge that the defect held. A relaxation stops, often at its first step in the second functional, once it is predicted to gain under 4 meV more in the first or 8 meV in the second, and that gain is counted. One that runs out of steps may have up to 50 meV left. The size correction (after Kumagai and Oba) uses a static permittivity of 6.1 to 10.3 by axis.", "Each charge's spin was chosen in PBEsol, at a k-point that splits degenerate levels, so a higher one may be the true one.", "The remaining notes are on the crystal's structure and ground state.", "The gap in r²SCAN is typically 20 to 30% too narrow, by our tests."], "caution": "Some of these results are doubtful; see the notes after them.", "structure": {"cell": {"a": 3.683, "c": 14.795}, "sites": [["Ca", "3a", 0, 0, 0], ["C", "3b", 0, 0, 0.5], ["N", "6c", 0, 0, 0.417]], "relaxed_in": "r²SCAN", "starting_structure": "a measured one from the Crystallography Open Database"}, "values": {"host_band_gap_eV": 6.25, "stable_charges": [1, 0, -1], "transition_levels": [{"charges": "+1/0", "above_valence_band_eV": 4.95, "below_conduction_band_eV": 1.3}, {"charges": "0/-1", "above_valence_band_eV": 5.57, "below_conduction_band_eV": 0.67}]}, "ground_state": {"method": "r²SCAN", "program": "our DFT code", "energy_above_hull_meV_per_atom": 0, "magnetic_order": "none"}, "notes_on_the_results": {"notes": ["VASP then ran DD-RSH-CAM on five of the defect's structures and on the perfect cell, with the atoms held. Those are the states that were stable in r²SCAN or might become so, and the hybrid hasn't tested any other charge. The valence-band top is the perfect cell's highest level, moved by r²SCAN's step from its k-point to the true top, and the gap of 6.2 eV is DD-RSH-CAM's by our DFT code. DD-RSH-CAM's share of exact exchange falls from 100% at short range to 31% at long range, which is the inverse of the crystal's electronic permittivity, and is half way between at 0.4 Å.", "As the Fermi level rises through the gap, the defect's charge goes from +1 to 0, then −1. (+1/0) lies 4.95 eV above the valence-band top and 1.30 eV below the conduction-band bottom. (0/−1) lies 5.57 eV above the valence-band top and 0.67 eV below the conduction-band bottom.", "Counting from the valence-band top, the study from r²SCAN's energies, in HSE06's gap of 4.8 eV, has (+1/0) at 3.68 eV; (0/−1) at 4.29 eV. That puts (+1/0) 1.13 eV and (0/−1) 0.53 eV below HSE06's conduction-band bottom.", "At a charge of +1, its nearest C (at first 1.23 Å away) moves about 0.4 Å inwards. At a charge of 0, with one unpaired electron and 73% of the atoms' spin on one N and one C, its nearest C (at first 1.23 Å away) moves about 0.25 Å inwards. At a charge of −1, with two unpaired electrons and 74% of the atoms' spin on one C and one N, its nearest C (at first 1.23 Å away) moves about 0.45 Å inwards.", "At a charge of +1, DD-RSH-CAM leaves a force of 1.5 eV/Å, net of any in the perfect cell, on an atom, so that state might gain up to some tenths of an eV by relaxing.", "In the study in r²SCAN, the last electron at a charge of −1 is bound hardly more deeply, if at all, than one that traps itself in the perfect crystal, which gains 0.50 eV with its self-interaction avoided. So it may belong or pass to the host, and that charge may not be stable."]}, "run_times": {"this_property": ["Our DFT code, r²SCAN DFPT permittivity and Born charges with their ground state (4 atoms, 196 k-points, further k-points of its own for the field's response): 7 s on 4 vCPUs (AMD EPYC).", "Our DFT code, RPA@r²SCAN dielectric matrix at one q-point with its ground state (4 atoms, 16 k-points, 520 empty bands, 150 eV screening cutoff): 4 s on 4 vCPUs (AMD EPYC).", "Our DFT code, DD-RSH-CAM single point (4 atoms, 108 k-points): 9 s on 16 vCPUs (AMD EPYC).", "Our DFT code, DD-RSH-CAM's screened stand-in single point with band energies (4 atoms, 108 k-points, bands at 3 k-points): 10 s on 16 vCPUs (AMD EPYC).", "Our DFT code, r²SCAN single point (4 atoms, 196 k-points): 3 s on 4 vCPUs (AMD EPYC).", "Our DFT code, HSE06 single point with band energies (4 atoms, 108 k-points, bands at 3 k-points): 8 s on 16 vCPUs (AMD EPYC).", "Our DFT code, r²SCAN single point with band energies (4 atoms, 320 k-points, bands at 4 k-points): 5 s on 4 vCPUs (AMD EPYC).", "Our DFT code, r²SCAN DFPT Γ-point phonons, permittivity and Born charges with their ground state (4 atoms, 196 k-points, further k-points of its own for the field's response): 13 s on 4 vCPUs (AMD EPYC).", "pydefect, finite-size charge corrections, 18 runs: 2 to 3 s each on 4 vCPUs, summing to 41 s.", "Its runs, timed or not, include those on the perfect crystal, and the semilocal search for the defect's structures."]}}